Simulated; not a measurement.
{"formula": "NaYRuH6", "space_group": "F-43m", "property": "point defect", "of": {"defect": "Hf on Y's site"}, "method": {"name": "r²SCAN supercell at one k-point, searched from several starting structures in PBEsol, corrected for its size, and set against HSE06's band edges", "program": "VASP 6.6.1, with our DFT code for the band edges and the permittivity, and pydefect 0.10.1 for the correction"}, "notes": ["Charges from +1 to −1 were calculated, in a supercell of 72 atoms whose images lie 9.9 Å apart. There, at one mean-value k-point, away from Γ, VASP relaxed ten defect structures with PBEsol, and then, with r²SCAN, the best at each charge that the defect held. A relaxation stops, often at its first step in the second functional, once it is predicted to gain under 4 meV more in the first or 8 meV in the second, and that gain is counted. One that runs out of steps may have up to 50 meV left. The size correction (after Kumagai and Oba) uses a static permittivity of 11.8.", "Only the nearest neighbours are listed, so longer bonds may be left out. In such a compound of Ru, HSE06's gap may be too wide as well as too narrow, and the levels' depths err with it. The edges' error also passes into the formation energies of charged states, and of those with a shallow or localised carrier.", "Spin–orbit coupling is left out, though it is strong in the 5d shell of Hf, so any level or spin that involves that shell is less sure.", "The remaining notes are on the crystal's structure and ground state.", "The gap in r²SCAN is typically 20 to 30% too narrow, by our tests."], "structure": {"cell": {"a": 6.994}, "sites": [["Na", "4a", 0, 0, 0], ["Y", "4b", 0.5, 0.5, 0.5], ["Ru", "4c", 0.25, 0.25, 0.25], ["H", "24g", 0.0075, 0.25, 0.25]], "relaxed_in": "r²SCAN", "starting_structure": "a calculated one, made by putting other elements into a structure from the Materials Project or the Crystallography Open Database and relaxing it with the learned potential PET-OMat"}, "values": {"host_band_gap_eV": 3.95, "stable_charges": [1, 0], "transition_levels": [{"charges": "+1/0", "above_valence_band_eV": 3.88, "below_conduction_band_eV": 0.06, "kind": "shallow donor"}], "formation_energy_with_fermi_level_at_valence_band_top_eV": {"+1": -0.2, "0": 3.69}, "formation_energy_with_fermi_level_in_mid_gap_eV": 1.78, "growth_for_these_energies": {"favours_the_defect": "most", "chemical_potentials_from_elements_at_0_K_eV": {"Hf": -1.61, "Y": -0.98}, "in_equilibrium_with": ["H₂ gas at 1000 K and 1 bar", "elemental Na", "solid HfRu from the Materials Project"]}}, "ground_state": {"method": "r²SCAN", "program": "our DFT code", "energy_above_hull_meV_per_atom": 0, "magnetic_order": "none"}, "notes_on_the_results": {"notes": ["Aligned by the mean electrostatic potential, HSE06's valence-band top lies 0.69 eV below r²SCAN's, and its conduction-band bottom 0.35 eV above r²SCAN's, whose gap is 2.90 eV with the supercell's settings. Unless it is said below, a deep level stays put while those edges move, so its depth changes by that edge's shift.", "The level (+1/0) is shallow: no deeper state of its electron was found by a search that began in PBEsol, and a hydrogen-like model with a calculated band mass of 0.66 free-electron masses binds it by roughly 0.065 eV.", "At a charge of +1, it has 12 H at 2.32 to 2.35 Å, where Y had 12 H at 2.47 Å.", "Where Hf has a partly filled d or f shell, its levels are less sure, since r²SCAN misplaces such a shell. This method can miss carriers that trap themselves on low-spin Co in its oxides, so it may miss one on Ru here, and a shallow level may in truth be deep. At a charge of −1 the extra electrons spread widely from each of the search's usual starting structures that settled in PBEsol, whose conduction band lies too low. So four distorted starting structures were relaxed again at a k-point where that band lies 0.33 eV higher. None gave a settled structure with those electrons localised in the gap. A DX centre isn't ruled out.", "H₂ is taken as no richer than at 1000 K and 1 bar, and all else is at 0 K. With the Fermi level less than 0.20 eV above the valence-band top its energy is below zero, so it would form until it had pushed the Fermi level back."], "on_the_method": {"known_error": "Twenty donors' levels were 0.15 eV from measured ones on average, but the seven deeper than 0.1 eV were 0.4 off and the worst 1.4; formation energies were 0.5 eV off for Schottky and Frenkel pairs, nearly all in halides, and a like calculation of neutral oxygen vacancies was 0.8 eV off."}}, "run_times": {"this_property": ["Our DFT code, r²SCAN single point (9 atoms, 5×5×5 k-mesh): 5 s on 4 vCPUs (Intel Xeon).", "Our DFT code, HSE06 single point with band energies (9 atoms, 5×5×5 k-mesh, bands at 3 k-points): 11 s on 16 vCPUs (Intel Xeon).", "Our DFT code, r²SCAN single point with band energies (9 atoms, 6×6×6 k-mesh, bands at 4 k-points): 8 s on 4 vCPUs (Intel Xeon).", "Our DFT code, r²SCAN DFPT Γ-point phonons, permittivity and Born charges with their ground state (9 atoms, 6×6×6 k-mesh, further k-points of its own for the field's response): 20 s on 16 vCPUs (Intel Xeon).", "pydefect, finite-size charge corrections, 9 runs: 2 s each on 4 vCPUs (AMD EPYC), summing to 18 s.", "Its runs, timed or not, include those on the perfect crystal, and any on an element, but not those behind its hull of competing phases."]}}